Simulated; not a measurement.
{"title": "On chlorinated monoclinic HfO₂(-111), with 9.2 Cl per nm², one Hf atom takes 2 OiPr in exchange for the surface's halide", "sort": "ligand exchange", "process": "A model of a step in thermal atomic layer etching. Materials and reagents are varied systematically, so this pair needn't be a known or workable etch.", "surface": "chlorinated monoclinic HfO₂(-111), with 9.2 Cl per nm². The reacting atom is one of the top Hf atoms, chosen for its bonds to Cl. As prepared it has 4 O and 3 Cl as neighbours, of which no Cl is terminal. But the starting surface here is a rebuilt form that a search found, 0.76 eV below the prepared one in r²SCAN+rVV10, in which the Hf atom has already come out onto the surface, 3.2 Å from its site, and has 5 Cl and 1 O as neighbours. Some O and Cl have also changed sites.", "notation": "Each energy is that of its equation's right side less the left, so it's negative where energy is released. What isn't in square brackets is a gas. OiPr is isopropoxide.", "series": [{"series": "On chlorides, heavier halides and chlorinated surfaces, a metal atom takes 2 OiPr in exchange for the surface's halide", "what_changes": "the surface", "here": "chlorinated monoclinic HfO₂(-111), with 9.2 Cl per nm²"}, {"series": "On chlorinated monoclinic HfO₂(-111), with 9.2 Cl per nm², one Hf atom takes 2 of an anionic ligand in exchange for the surface's halide", "what_changes": "the ligand", "here": "OiPr"}, {"series": "On chlorinated monoclinic HfO₂(-111), with 9.2 Cl per nm², one Hf atom takes one OiPr after another", "what_changes": "their number", "here": 2}], "method": {"slab": "The slab was cut from the bulk crystal, with 3 trilayers, of which the lowest is held. Some of the top layer's O were each exchanged for two Cl, at places that were sought with the learned potential PET-MAD and ranked in r²SCAN+rVV10. Its back has the same ending, which is held too. For this record DFT relaxed all but the 42 held atoms of the slab's 120 (Hf₃₆O₆₀Cl₂₄), in a periodic cell of 11.87 by 12.09 Å at 114° (1.31 nm²) that is 30 Å high.", "dft": "Plane-wave PAW DFT in our DFT code, with a cutoff of 570 eV (around which the plane waves fade out), the Γ point alone, Gaussian smearing of 0.02 eV and a dipole correction. Each gas is one molecule in a box, at the same cutoff. Structures were converged on r²SCAN+rVV10's own forces, to 0.03 eV/Å unless a doubt says otherwise, by our optimiser, in which a learned potential only chooses the next point. Each energy is then a single point with a search for lower electronic states, magnetic ones included. The values in HSE06-D3(BJ), rev-vdW-DF2, RPBE and ωB97M-V are such single points on r²SCAN+rVV10's structures, and not those methods' own minima or saddles. RPBE has no dispersion term, so can put a state that dispersion binds, as it does a large adsorbed molecule, far too high.", "search": "Each changed surface was searched with the potential PET-MAD-S 1.6, learned from r²SCAN without spin, with D3(BJ) added, in 288 to 528 relaxations from random starts, short hot dynamics, ligands placed anew and hops of anions. Only forms in which every ligand is whole and bonded to the reacting atom, and no other metal atom has moved by over 1.6 Å, were counted. Those counts include a deeper search, from new starts and with more moves of anions, for the starting surface, the surface with 1 OiPr on its Hf atom and 1 Cl fewer, the surface with 2 OiPr on its Hf atom and 2 Cl fewer and the surface without its Hf atom and 4 Cl. The prepared surface stays the start unless DFT puts another form over 0.1 eV lower. The vacancy was also searched without the limit on moves, which gained 0.1 eV at most. More starts were then made from these states' forms and their relatives' (with other ligands, or more or fewer, on this slab or a like one), and most were first relaxed and ranked with a second learned potential. Such a start led DFT to the given form of [the starting surface], [the surface with 1 OiPr on its Hf atom and 1 Cl fewer] and [the surface with 2 OiPr on its Hf atom and 2 Cl fewer]. This record's counts and times leave out that ranking, and the starts that weren't kept. Molecules' shapes and spins were searched with the learned potential OrbMol-v2. DFT relaxed the lowest one or few of each, and its own lowest is given. A lower form may exist."}, "known_errors": ["This sort missed our check against the temperatures at which chlorosilanes and TiCl₄ begin to etch fluoride powders, which tests only an order. Over 17 cases, the energy of an atom's whole removal from one flat face in r²SCAN+rVV10 put 28 of 38 like pairs (74%) in the measured order, where the mark was 75% and chance gives 50%. Those cases rest on seven slabs, and no other ligand or sort of surface was tested.", "A search with twice the effort and another seed led DFT to a form of one of the changed surfaces over 0.1 eV lower in 11 of 46 repeated cases (by up to 1.33 eV). Those repeats were made without any deeper search. On halides, slabs with 1.5 to 2.1 times the atoms changed 12 cases' energies by 0.076 eV on average (2.1% of their mean size), and by at most 0.22. VASP, on the same structures and where it found the same total moments, changed 26 cases' energies by 0.035 eV on average (1.3% of their mean size), and by at most 0.18. A finer k-mesh changed 24 cases' energies by 0.007 eV on average (0.2% of their mean size), and by at most 0.08.", "With two or more ligands on the atom, one search alone can miss a far lower form. ", "Molecules and crystals passed our check of the changes between like cases, against measured or tabulated enthalpies, which include the vibrations that these energies lack. r²SCAN+rVV10's mean errors, with their shares of the enthalpies' mean size, were 0.17 eV (5%) for 19 sublimations of halides, 0.10 eV (9%) for 13 gaseous dimers and adducts, 0.31 eV (33%) for 9 gas reactions that each exchange two to four F for Cl (half of it from InF₃ alone) and 0.33 eV (35%) for 4 reactions that form gaseous acetylacetonates. In the first two groups its values mostly lie above the enthalpies. On r²SCAN+rVV10's structures the four shares were 4, 8, 50 and 52% in HSE06-D3(BJ); 11, 10, 39 and 46% in rev-vdW-DF2; 43, 42, 41 and 53% in RPBE; 4, 5, 35 and 24% in ωB97M-V.", "Energies are electronic ones, extrapolated to no smearing, with no zero-point, thermal or entropy terms and no spin–orbit coupling. They hold for this slab and coverage, and the slab's size wasn't varied for this case.", "These are differences between minima. No barrier was calculated, nor any decomposition of the ligands, and each gas is the one written molecule, though some would condense or form larger ones."], "doubts": ["Its Cl are crowded, as close as about 3 Å, so taking one off also releases strain."], "values": [{"quantity": "energy to take up the last ligand from its acid", "definition": "[the surface with 1 OiPr on its Hf atom and 1 Cl fewer] + iPrOH → [the surface with 2 OiPr on its Hf atom and 2 Cl fewer] + HCl", "eV": {"r²SCAN+rVV10": -0.11, "HSE06-D3(BJ)": -0.05, "rev-vdW-DF2": -0.07, "RPBE": 0.65, "ωB97M-V": -0.21}, "agreement": "The 4 methods with dispersion agree on the sign, and span 0.16 eV, or 145% of r²SCAN+rVV10's value. RPBE, without dispersion, has the opposite sign to r²SCAN+rVV10."}, {"quantity": "energy for the atom to leave with its ligands", "definition": "[the surface with 2 OiPr on its Hf atom and 2 Cl fewer] → [the surface without its Hf atom and 4 Cl] + HfCl₂(OiPr)₂", "eV": {"r²SCAN+rVV10": 2.93, "HSE06-D3(BJ)": 3.09, "rev-vdW-DF2": 2.38, "ωB97M-V": 3.25}}, {"quantity": "energy for the atom to leave as its plain halide", "definition": "[the starting surface] → [the surface without its Hf atom and 4 Cl] + HfCl₄", "eV": {"r²SCAN+rVV10": 2.27, "HSE06-D3(BJ)": 2.53, "rev-vdW-DF2": 1.85, "RPBE": 0.02, "ωB97M-V": 2.51}, "agreement": "The 4 methods with dispersion agree on the sign, and span 0.68 eV, or 30% of r²SCAN+rVV10's value."}, {"quantity": "energy of the whole removal from this site", "definition": "[the starting surface] + 2 iPrOH → [the surface without its Hf atom and 4 Cl] + HfCl₂(OiPr)₂ + 2 HCl", "eV": {"r²SCAN+rVV10": 2.45, "HSE06-D3(BJ)": 2.72, "rev-vdW-DF2": 1.95, "ωB97M-V": 2.62}}], "notes": ["Around the vacancy, 1 of the surface's own O has changed site. That state's energy includes this, on which the methods can differ much."], "states": {"about": "All of these are r²SCAN+rVV10's, unless a key names another method. An atom's number is its place in the cell, and a bonded neighbour is any atom within about 1.3 times the sum of the covalent radii. A slab's gap and edges are those of the whole thin slab at its k-points, surface states and underside included, so they aren't the material's own. Where a molecule has no bound empty level, its LUMO is a state of its box. The dipole is the whole cell's, and is positive where its positive end is on top. Numbers differ from state to state. Positions are those of the reacting atom, its ligands and their bonded neighbours, or of the atoms around a vacancy, with the vacuum along +z.", "each": [{"state": "the starting surface", "formula": "Hf₃₆O₆₀Cl₂₄", "other_starts_relaxed_by_dft_lie_higher_by_eV": [0.72, 0.72, 0.75, 0.76], "bonded_neighbours_Å": {"Hf107": "O104 2.06, Cl109 2.29, Cl110 2.34, Cl120 2.50, Cl114 2.52, Cl116 2.86"}, "bonds_that_tie_it_to_the_surface_Å": {"Hf107": [2.06, 2.5, 2.52, 2.86]}, "bader_charges_e": {"Hf107": 2.5}, "gap_eV": {"r²SCAN+rVV10": 3.55, "HSE06-D3(BJ)": 4.51}, "band_edges_from_the_vacuum_eV": {"r²SCAN+rVV10": {"highest_filled": -7.9, "lowest_empty": -4.36}, "HSE06-D3(BJ)": {"highest_filled": -8.5, "lowest_empty": -4.0}}, "dipole_e_Å": -0.1, "positions_Å": "O104 6.71 9.08 15.71; Hf107 6.29 8.54 17.65; Cl109 7.94 8.76 19.23; Cl110 4.61 7.65 19.00; Cl114 7.03 6.25 16.92; Cl116 3.93 8.69 16.04; Cl120 5.54 10.93 17.63"}, {"state": "the surface with 1 OiPr on its Hf atom and 1 Cl fewer", "formula": "Hf₃₆C₃H₇O₆₁Cl₂₃", "other_starts_relaxed_by_dft_lie_higher_by_eV": [0.74, 0.75, 0.75, 1.05, 1.05, 1.12, 1.19], "bonded_neighbours_Å": {"Hf107": "O120 1.84, O104 2.08, Cl110 2.36, Cl119 2.53, Cl113 2.55, Cl115 2.84"}, "bonds_that_tie_it_to_the_surface_Å": {"Hf107": [2.08, 2.53, 2.55, 2.84]}, "ligands'_bonds_to_metal_atoms_Å": ["OiPr: O120–Hf107 1.84"], "rise_from_its_starting_place_Å": -0.02, "bader_charges_e": {"Hf107": 2.54, "O120": -1.17, "sum over the ligands": -0.5}, "gap_eV": {"r²SCAN+rVV10": 3.57, "HSE06-D3(BJ)": 4.55}, "dipole_e_Å": 0.29}, {"state": "the surface with 2 OiPr on its Hf atom and 2 Cl fewer", "formula": "Hf₃₆C₆H₁₄O₆₂Cl₂₂", "other_starts_relaxed_by_dft_lie_higher_by_eV": [0.79, 0.79, 0.81, 1.51, 1.7, 1.71, 1.84], "bonded_neighbours_Å": {"Hf107": "O119 1.85, O104 2.07, O130 2.11, Cl118 2.38, Cl112 2.59, Cl114 2.84"}, "bonds_that_tie_it_to_the_surface_Å": {"Hf107": [2.07, 2.59, 2.84]}, "ligands'_bonds_to_metal_atoms_Å": ["OiPr: O119–Hf107 1.85", "OiPr: O130–Hf101 2.21, O130–Hf107 2.11"], "rise_from_its_starting_place_Å": -0.05, "bader_charges_e": {"Hf107": 2.59, "O119": -1.19, "O130": -1.24, "sum over the ligands": -1.2}, "gap_eV": {"r²SCAN+rVV10": 3.53, "HSE06-D3(BJ)": 4.53}, "band_edges_from_the_vacuum_eV": {"r²SCAN+rVV10": {"highest_filled": -7.06, "lowest_empty": -3.52}, "HSE06-D3(BJ)": {"highest_filled": -7.71, "lowest_empty": -3.17}}, "dipole_e_Å": 0.5, "positions_Å": "Hf101 5.32 10.69 15.03; O104 6.69 9.07 15.60; Hf107 6.28 8.68 17.60; Cl112 7.01 6.29 16.89; Cl114 3.86 8.65 16.10; Cl118 4.72 7.78 19.15; O119 7.72 8.85 18.75; C120 8.81 8.66 19.66; C121 8.72 7.26 20.23; C122 8.78 9.73 20.72; H123 9.72 8.75 19.06; H124 8.73 6.52 19.42; H125 7.80 7.14 20.81; H126 9.57 7.07 20.88; H127 7.86 9.66 21.32; H128 8.84 10.73 20.28; H129 9.63 9.60 21.39; O130 5.61 10.65 17.22; C131 5.15 11.62 18.22; C132 6.13 11.67 19.36; C133 3.75 11.29 18.67; H134 5.14 12.58 17.70; H135 5.87 12.48 20.04; H136 6.12 10.74 19.94; H137 7.15 11.83 19.00; H138 3.71 10.33 19.18; H139 3.39 12.06 19.35; H140 3.06 11.26 17.83"}, {"state": "iPrOH", "formula": "C₃H₈O", "bonded_neighbours_Å": {"H1": "O2 0.96"}, "bader_charges_e": {"H1": 0.55, "O2": -1.11}}, {"state": "HCl", "formula": "HCl", "bonded_neighbours_Å": {"H1": "Cl2 1.28"}, "bader_charges_e": {"H1": 0.29, "Cl2": -0.29}}, {"state": "the surface without its Hf atom and 4 Cl", "formula": "Hf₃₅O₆₀Cl₂₀", "other_starts_relaxed_by_dft_lie_higher_by_eV": [0.0, 0.5], "bonded_neighbours_Å": {"Cl115": "Hf94 2.48, Hf101 2.60", "O104": "Hf88 1.93, Hf101 1.98", "Hf101": "O104 1.98, O98 1.98, O77 2.00, O93 2.15, O87 2.29, Cl115 2.60", "Hf94": "O99 2.06, O85 2.11, O82 2.12, O93 2.16, O73 2.22, Cl115 2.48, Cl111 2.68", "Cl108": "Hf59 2.53, Hf89 2.55", "Cl109": "Hf95 2.54, Hf100 2.62", "Hf89": "O105 2.04, O80 2.05, O85 2.20, O83 2.25, O71 2.34, Cl114 2.38, Cl108 2.55", "Hf88": "O104 1.93, O84 2.08, O92 2.14, O79 2.20, O72 2.24, O87 2.26, Cl113 2.69"}, "gap_eV": {"r²SCAN+rVV10": 3.48, "HSE06-D3(BJ)": 4.45}, "positions_Å": "Hf88 2.24 9.04 14.48; Hf89 7.80 5.41 14.71; Hf94 8.46 9.37 14.71; Hf101 5.12 10.62 14.81; O104 3.85 9.27 15.52; Cl108 5.81 6.82 13.96; Cl109 3.71 5.14 16.27; Cl115 6.57 9.03 16.29"}, {"state": "HfCl₂(OiPr)₂", "formula": "HfC₆H₁₄O₂Cl₂", "bonded_neighbours_Å": {"Hf1": "O15 1.88, O4 1.88, Cl3 2.35, Cl2 2.35"}, "bader_charges_e": {"Hf1": 2.52, "Cl2": -0.67, "Cl3": -0.67, "O4": -1.23, "O15": -1.23}, "homo_lumo_gap_eV": {"r²SCAN+rVV10": 6.09, "HSE06-D3(BJ)": 7.13}, "positions_Å": "Hf1 8.84 8.32 9.30; Cl2 9.44 6.34 8.19; Cl3 6.52 8.50 9.59; O4 9.67 8.36 10.98; C5 10.44 8.59 12.15; C6 11.90 8.40 11.83; C7 10.13 9.98 12.68; H8 10.12 7.85 12.89; H9 12.51 8.51 12.73; H10 12.23 9.14 11.10; H11 12.08 7.40 11.42; H12 10.44 10.74 11.95; H13 10.67 10.17 13.61; H14 9.06 10.10 12.86; O15 9.42 9.78 8.27; C16 9.91 10.98 7.69; C17 10.69 11.76 8.74; C18 8.74 11.77 7.13; H19 10.58 10.69 6.88; H20 11.50 11.16 9.14; H21 10.03 12.06 9.55; H22 11.12 12.67 8.30; H23 8.06 12.06 7.93; H24 8.19 11.17 6.40; H25 9.10 12.67 6.63"}, {"state": "HfCl₄", "formula": "HfCl₄", "bonded_neighbours_Å": {"Hf1": "Cl5 2.30, Cl4 2.30, Cl2 2.30, Cl3 2.30"}, "bader_charges_e": {"Hf1": 2.39, "Cl5": -0.6}}]}, "run_times": ["r²SCAN+rVV10 relaxation in our DFT code, with the learned potential PET-MAD choosing the steps, 33 runs (115 to 140 atoms): 49 to 594 s each on 16 vCPUs (AMD EPYC, AMD EPYC 9755, Intel Xeon).", "r²SCAN+rVV10 single point in our DFT code, with a search for lower electronic states, 33 runs (115 to 140 atoms): 109 to 770 s each on 16 vCPUs (AMD EPYC, AMD EPYC 9755, Intel Xeon, Intel Xeon 6975P-C).", "search for low forms with the learned potential PET-MAD and D3(BJ), 6 runs (115 to 140 atoms): 2,183 to 4,428 s each on 16 vCPUs (AMD EPYC, Intel Xeon).", "search for low forms with the learned potential PET-MAD and D3(BJ), 3 runs (115 to 120 atoms): 1,703 to 2,134 s each on 32 vCPUs (AMD EPYC, Intel Xeon).", "rev-vdW-DF2 single point in our DFT code, with a search for lower electronic states, 5 runs (115 to 140 atoms): 59 to 209 s each on 16 vCPUs (AMD EPYC, AMD EPYC 9755).", "RPBE single point in our DFT code, with a search for lower electronic states, 5 runs (115 to 140 atoms): 42 to 168 s each on 16 vCPUs (AMD EPYC, AMD EPYC 9755).", "HSE06-D3(BJ) single point in our DFT code, with a search for lower electronic states, 3 runs (120 to 140 atoms): 22 to 26 s each on one H100.", "ωB97M-V single point in our DFT code, with a search for lower electronic states, 3 runs (120 to 140 atoms): 77 to 89 s each on one H100.", "search for a molecule's low forms with the learned potential OrbMol-v2, 4 runs (2 to 25 atoms): 9 to 131 s each on 8 vCPUs (AMD EPYC, Intel Xeon).", "r²SCAN+rVV10 relaxation of a molecule in our DFT code, with the learned potential OrbMol-v2 choosing the steps, 4 runs (2 to 25 atoms): 13 to 64 s each on 16 vCPUs (AMD EPYC).", "r²SCAN+rVV10 single point of a molecule in our DFT code, with a search for lower electronic states, 3 runs (2 to 12 atoms): 37 to 41 s each on 8 vCPUs (AMD EPYC).", "rev-vdW-DF2 single point of a molecule in our DFT code, with a search for lower electronic states, 3 runs (2 to 12 atoms): 21 to 24 s each on 8 vCPUs (AMD EPYC).", "RPBE single point of a molecule in our DFT code, with a search for lower electronic states, 3 runs (2 to 12 atoms): 9 to 14 s each on 8 vCPUs (AMD EPYC).", "HSE06-D3(BJ) single point of a molecule in our DFT code, with a search for lower electronic states, 2 runs (2 to 12 atoms): 17 to 32 s each on 8 vCPUs (AMD EPYC).", "a run of our DFT code that needed more memory (12 atoms): 41 s on 8 vCPUs (AMD EPYC).", "ωB97M-V single point of a molecule in our DFT code, with a search for lower electronic states, 2 runs (5 to 12 atoms): 16 s each on one H200.", "ωB97M-V single point of a molecule in our DFT code, with a search for lower electronic states (2 atoms): 60 s on 8 vCPUs (AMD EPYC).", "HSE06-D3(BJ) single point in our DFT code, with a search for lower electronic states (115 atoms): 23 s on one H200.", "ωB97M-V single point in our DFT code, with a search for lower electronic states (115 atoms): 60 s on one H200.", "r²SCAN+rVV10 single point of a molecule in our DFT code, with a search for lower electronic states (25 atoms): 163 s on 16 vCPUs (Intel Xeon).", "rev-vdW-DF2 single point of a molecule in our DFT code, with a search for lower electronic states (25 atoms): 97 s on 16 vCPUs (Intel Xeon).", "RPBE single point of a molecule in our DFT code, with a search for lower electronic states (25 atoms): 26 s on 16 vCPUs (AMD EPYC).", "HSE06-D3(BJ) single point of a molecule in our DFT code, with a search for lower electronic states, 2 runs (5 to 25 atoms): 12 s each on one H100.", "ωB97M-V single point of a molecule in our DFT code, with a search for lower electronic states (25 atoms): 26 s on one H100.", "HSE06-D3(BJ) single point in our DFT code, with a search for lower electronic states (115 atoms): 547 s on 16 vCPUs (AMD EPYC).", "ωB97M-V single point in our DFT code, with a search for lower electronic states (115 atoms): 2,744 s on 16 vCPUs (AMD EPYC)."]}